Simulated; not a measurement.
{"formula": "Ta4Co5As5", "space_group": "I-4", "property": "electric field gradients and quadrupole couplings", "method": {"name": "r²SCAN", "program": "dft", "known_error": "In our tests on 74 crystals, 83 quadrupole couplings of various elements lay typically 10% from the measured ones, and within 25% four times in five, though small ones can be far off."}, "notes": ["The gradients are for atoms at rest. Vzz is the tensor's principal value of largest size. A coupling is the size of eQVzz/h, for the isotope's tabulated quadrupole moment Q (Stone, IAEA, INDC(NDS)-0833, 2021). A site's number counts its element's sites in the structure's order.", "Spin–orbit coupling is left out, which can move the gradients at and beside Ta. In our tests it moved some heavy elements' by next to nothing, and Bi's in Bi₂Se₃ by over half.", "The remaining notes are on the crystal's structure and ground state.", "The gap in r²SCAN is typically 20 to 30% too narrow, by our tests."], "caution": "Some of these results are doubtful; see the notes after them.", "structure": {"cell": {"a": 8.854, "c": 5.656}, "sites": [["Ta", "8g", 0.0979, 0.2003, 0.2517], ["Co", "2a", 0, 0, 0], ["Co", "8g", 0.1061, 0.7095, 0.4876], ["As", "2c", 0, 0.5, 0.25], ["As", "8g", 0.0946, 0.2124, 0.7512]], "relaxed_in": "r²SCAN", "starting_structure": "a calculated one from the Open Quantum Materials Database"}, "values": {"sites": {"Ta": {"Vzz_1e21_V_per_m2": -2.33, "asymmetry": 0.96, "isotope": "181Ta", "quadrupole_coupling_size_MHz": 179, "highest_NQR_line_MHz": 34.5}, "Co1": {"Vzz_1e21_V_per_m2": -0.56, "asymmetry": 0.0, "isotope": "59Co", "quadrupole_coupling_size_MHz": 5.69, "highest_NQR_line_MHz": 1.22}, "Co2": {"Vzz_1e21_V_per_m2": -2.78, "asymmetry": 0.18, "isotope": "59Co", "quadrupole_coupling_size_MHz": 28.2, "highest_NQR_line_MHz": 6.03}, "As1": {"Vzz_1e21_V_per_m2": 0.097, "asymmetry": 0.0, "Vzz_axis": "along c", "isotope": "75As", "quadrupole_coupling_size_MHz": 0.733, "highest_NQR_line_MHz": 0.367}, "As2": {"Vzz_1e21_V_per_m2": -4.83, "asymmetry": 0.81, "Vzz_axis": "at 87° to its shortest bond (to Co)", "isotope": "75As", "quadrupole_coupling_size_MHz": 36.3, "highest_NQR_line_MHz": 20.0}}}, "ground_state": {"method": "r²SCAN", "program": "dft", "energy_above_hull_meV_per_atom": 0, "magnetic_order": "none"}, "notes_on_the_results": {"notes": ["By Löwdin's projections, As1's p orbital along the axis of Vzz holds 1.32 electrons, and the two across it 1.28 each on average; As2's p orbital along the axis of Vzz holds 1.30 electrons, and the two across it 1.25 each on average. These counts move charge from anions to cations, so they compare only between sites with like neighbours, and to about 0.03 electron. In our tests an imbalance of under 0.2 electron followed the gradient poorly.", "Where the asymmetry is near 1, Vzz's sign and axis say little."]}, "run_times": {"this_property": ["r²SCAN single point with electric field gradients (14 atoms, 180 k-points): 34 s on 4 vCPUs (AMD EPYC).", "r²SCAN single point (14 atoms, 180 k-points): 49 s on 4 vCPUs (AMD EPYC).", "Together these used 5.5 vCPU-minutes."]}}